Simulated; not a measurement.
{"formula": "GaS", "space_group": "P6_3/mmc", "property": "relaxed structure and ground state", "method": {"name": "vdW-DF2", "program": "VASP 6.6.1", "in_general": "The crystal is relaxed with density functional theory in VASP, a plane-wave PAW code, using vdW-DF2, a nonlocal van der Waals functional, with spin. DFT starts from a learned potential's guess (PET-MAD or PET-OMat) where that lies near the starting structure, and from the starting structure too where the guess goes far. A few collinear magnetic orders are tried wherever a moment survives, and the relaxation keeps the starting symmetry unless such an order lowers it. All this is at 0 K, for perfectly ordered crystals, without zero-point energy, spin–orbit coupling or a Hubbard U. VASP gives the energies, forces and stresses, and our own optimiser moves the atoms and the cell, with the stress corrected for the finite cutoff."}, "values": {"volume_Å3_per_atom": 24.39, "density_g_per_cm3": 3.46, "formation_energy_eV_per_atom": -0.694, "band_gap_eV": 0.79, "least_direct_gap_eV": 0.79, "magnetic_order": "none"}, "structure": {"cell": {"a": 3.75, "c": 16.019}, "sites": [["Ga", "4f", "1/3", "2/3", 0.171], ["S", "4f", "1/3", "2/3", 0.6035]], "relaxed_in": "vdW-DF2", "starting_structure": "a measured one from the Crystallography Open Database", "before_relaxation": {"space_group": "P6_3/mmc", "cell": {"a": 3.585, "c": 15.5}, "sites": [["Ga", "4f", "1/3", "2/3", 0.17], ["S", "4f", "1/3", "2/3", 0.6]]}}, "measured": ["Measured at an unlisted temperature: a = 3.585 Å and c = 15.500 Å (Wyckoff, Crystal Structures, volume 1, 1963; COD 9008966). The relaxed volume is 13.1% larger. In the measured cell, the relaxed fractional coordinates put every atom within 0.06 Å of its measured place."], "notes_on_the_results": {"notes": ["Relaxed GaS: space group P6_3/mmc, 8 atoms in the primitive cell, 24.39 Å³ per atom, 3.46 g/cm³", "Neighbours: Ga has 3 S at 2.42 Å and 1 Ga at 2.53 Å [GaS₃, with angles of 102°]. S has 3 Ga at 2.42 Å.", "The strongest bonds, judged by their lengths, form layers, and the shortest contact between those is S–S at 3.96 Å.", "Formation energy: −0.694 eV per atom, from α-Ga (space group Cmce) and orthorhombic S₈ (space group Fddd).", "Magnetism: no moments survive from a start with parallel spins.", "Band gap (vdW-DF2): 0.79 eV, direct, at Γ."]}, "run_times": {"this_calculation": ["VASP, vdW-DF2 single point (8 atoms, 50 k-points, spin-polarised, light settings): 28 s on 16 vCPUs (AMD EPYC).", "The learned potential PET-OMat, finite-difference Hessian to precondition DFT's relaxation, 3 runs (8 atoms): 8 to 10 s each on 4 vCPUs, summing to 28 s.", "VASP, vdW-DF2 relaxation, 3 runs (8 atoms): from 92 s (72 k-points, 3 steps) to 1.8 min (128 k-points, 3 steps) on 16 vCPUs (AMD EPYC), summing to 5.0 min.", "VASP, vdW-DF2 single point with band energies (8 atoms, 128 k-points, bands at 81 k-points): 56 s on 16 vCPUs (AMD EPYC).", "Together these used 1.7 vCPU-hours."]}}